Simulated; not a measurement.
{"formula": "YWN3", "space_group": "R3c", "property": "Seebeck coefficient against doping and temperature", "of": {"carriers": "holes"}, "method": {"name": "Boltzmann equation at a constant relaxation time, on HSE06's bands with spin–orbit coupling, as our own script fitted them to its levels and r²SCAN's", "program": "The DFT code and BoltzTraP2 26.3.1", "known_error": "In our only tests with gaps over 1 eV in r²SCAN, on three oxides and TiCoSb, whose gaps reach 2.2 eV, it fell short of all 14 measured coefficients, typically by a third."}, "notes": ["BoltzTraP2 interpolated the bands from 470 k-points that symmetry leaves distinct, and misses further points near the edges by about 2 meV.", "Each mass is that of one parabolic band with as many holes and the same conductivity or Seebeck coefficient.", "The values without an axis are for grains of all orientations side by side.", "While one sign of carrier conducts, the coefficient depends on how the relaxation time changes with energy, and not on its length. The second set of values has scattering in proportion to the density of states, which in doped crystals missed measurements by more, nearly always falling short, and sometimes had the wrong sign.", "Doping only moves the Fermi level in the static crystal's bands, which is crude at 10²¹ per cm³. Phonon drag and polarons are left out, and whether the crystal can be so doped or so heated isn't calculated.", "The remaining notes are on the crystal's structure and ground state.", "The gap in r²SCAN is typically 20 to 30% too narrow, by our tests.", "With spin–orbit coupling a gap in r²SCAN is usually too narrow, so it needn't be nearer the real one than the gap without."], "caution": "Some of these results are doubtful; see the notes after them.", "structure": {"cell": {"a": 5.544, "c": 13.78}, "sites": [["Y", "6a", 0, 0, 0], ["W", "6a", 0, 0, 0.2412], ["N", "18b", 0.0857, 0.3364, 0.3018]], "relaxed_in": "r²SCAN", "starting_structure": "a calculated one from the Materials Project"}, "values": {"net_doping_per_cm3": [1e+18, 1e+19, 1e+20, 1e+21], "seebeck_coefficient_microvolt_per_K": {"300 K": [676, 479, 287, 129], "600 K": [783, 585, 388, 201], "900 K": [828, 629, 431, 236]}, "seebeck_coefficient_with_scattering_by_density_of_states_microvolt_per_K": {"300 K": [591, 394, 209, 67], "600 K": [704, 506, 310, 133], "900 K": [765, 567, 370, 182]}, "seebeck_coefficient_by_axis_microvolt_per_K": {"a": {"300 K": [676, 479, 287, 129], "600 K": [783, 585, 388, 201], "900 K": [828, 630, 431, 236]}, "c": {"300 K": [676, 479, 287, 129], "600 K": [783, 585, 388, 201], "900 K": [827, 629, 431, 236]}}, "conductivity_over_relaxation_time_1e18_per_ohm_m_s": {"300 K": [0.02, 0.2, 2.0, 20], "600 K": [0.019, 0.19, 1.8, 18], "900 K": [0.016, 0.16, 1.6, 15]}, "conductivity_over_relaxation_time_by_axis_1e18_per_ohm_m_s": {"a": {"300 K": [0.021, 0.21, 2.0, 20], "600 K": [0.019, 0.19, 1.9, 18], "900 K": [0.016, 0.16, 1.6, 16]}, "c": {"300 K": [0.02, 0.2, 2.0, 19], "600 K": [0.018, 0.18, 1.8, 17], "900 K": [0.016, 0.16, 1.6, 15]}}, "fermi_level_below_the_valence_band_top_eV": {"300 K": [-0.13, -0.07, -0.01, 0.08], "600 K": [-0.33, -0.21, -0.09, 0.05], "900 K": [-0.56, -0.38, -0.2, -0.01]}, "conductivity_mass_in_electron_masses": {"300 K": [1.4, 1.4, 1.4, 1.4], "600 K": [1.5, 1.5, 1.5, 1.6], "900 K": [1.8, 1.8, 1.8, 1.8]}, "seebeck_mass_in_electron_masses": {"300 K": [4.1, 4.1, 4.3, 5.0], "600 K": [4.7, 4.7, 4.7, 4.8], "900 K": [4.4, 4.4, 4.4, 4.3]}, "highest_power_factor_over_relaxation_time_1e10_W_per_m_K2_s": {"300 K": 33, "600 K": 72, "900 K": 86}, "doping_at_that_power_factor_per_cm3": {"300 K": 1e+21, "600 K": 1e+21, "900 K": 1e+21}, "seebeck_coefficient_at_that_power_factor_microvolt_per_K": {"300 K": 129, "600 K": 201, "900 K": 236}, "gap_of_these_bands_eV": 2.34}, "ground_state": {"method": "r²SCAN", "program": "dft", "energy_above_hull_meV_per_atom": 46, "magnetic_order": "none"}, "notes_on_the_results": {"notes": ["The bands are r²SCAN's, corrected by a fit to HSE06's own levels at 44 k-points. Near the edges the fit misses a point that is left out of it by about 6 meV, on average.", "The bands have a gap of 2.34 eV, against a gap of 1.73 eV in r²SCAN with spin–orbit coupling.", "Within 0.3 eV of their top, the valence bands have maxima at a point near k = (0.14, 0.43, 1) (6 valleys, in one spin–orbit branch), at the zone-boundary point k = (0, 0.5, 1) (3 valleys, in one spin–orbit branch, 0.03 eV lower), at a point near k = (0.33, 0, 0.33) (6 valleys, 0.11 eV lower), at a point near k = (0.24, 0, 0.24) (6 valleys, in one spin–orbit branch, 0.24 eV lower) and further off at other points. Here k is in the reciprocal axes of the conventional cell. Valleys with a barrier of under 15 meV between them count as one. Where the coupling parts the spins, a valley that is named for a point may lie beside it.", "The highest power factor is sought among the dopings of 10¹⁷ to 10²¹ per cm³ that give the coefficient the carriers' own sign, and leave the Fermi level within 0.5 eV of the gap. At 300, 600 and 900 K it is still rising at one of those limits.", "The remaining notes are on the crystal's structure and ground state.", "The crystal lies 46 meV per atom above another structure of this formula, one from our own calculations in space group Pnma."]}, "run_times": {"this_property": ["r²SCAN+SOC single point with band energies, 5 runs (10 atoms, 4×4×4 k-mesh): from 9 s (bands at 44 k-points) to 17 s (bands at 133 k-points) on 16 vCPUs (AMD EPYC), summing to 62 s.", "r²SCAN+SOC single point with band energies (10 atoms, 4×4×4 k-mesh, bands at 10 k-points): 18 s on 4 vCPUs (Intel Xeon).", "Gaussian-process model of a hybrid's correction to the bands, 3 runs: 3 to 5 s each on 4 vCPUs (AMD EPYC), summing to 12 s.", "HSE06+SOC single point with band energies, 2 runs (10 atoms, 50 k-points, light settings): 78 s (bands at 19 k-points) and 81 s (bands at 15 k-points) on 16 vCPUs (AMD EPYC).", "BoltzTraP2, band interpolation and Boltzmann transport (10 atoms, 18 bands, 470 irreducible k-points): 13 s on 4 vCPUs (AMD EPYC).", "BoltzTraP2, band interpolation and search for valleys (10 atoms, 18 bands, 470 irreducible k-points): 4 s on 4 vCPUs (AMD EPYC).", "Together these used 62 vCPU-minutes."]}}